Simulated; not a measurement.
{"material": "amorphous Ga₀.₉Si₀.₁O₁.₅₅ on GaN", "family": "amorphous insulators on GaN and silicon carbide", "design": {"channel": "GaN", "host": "Ga", "guest": "Si", "share": 0.1, "nitrogen": 0}, "what": "one periodic stack of amorphous Ga₀.₉Si₀.₁O₁.₅₅ and GaN(0001), with two interfaces", "formula": "Ga166H18N120O88Si5", "method": "Quenched from the melt with the learned potential PET-MAD, and partly relaxed in r²SCAN with the channel's inner planes held. The barriers use this stack's line-up, HSE06 edges for the channel, and dielectric-dependent PBE0 edges for the vibrating glass. The channel is two mirrored halves, whose backs are capped with hydrogen and face each other across a gap.", "check_against_measurements": {"summary": "Barriers for holes were compared with 18 photoemission values from three groups, mostly of simple oxides on GaN. A change of insulator within one group's values was 0.63 eV off, against 1.03 eV for predicting no change, but among the metal oxides alone it was hardly better than predicting no change. Barriers for electrons failed the same check (1.6 eV off, no better than no change), and oxynitrides, the interface's own dipole and the other properties are unchecked.", "properties": {"barrier for holes": {"bar": "missed, with an error in a change of 0.63 eV, where 0.5 was allowed and predicting no change gives 1.03", "least_change_taken_as_resolved": "0.65 eV"}}, "failed": {"barrier for electrons": "an error in a change of 1.63 eV, against a bar of 0.50 and 1.60 for predicting no change"}}, "known_limit": "Against 12 measured cases on GaN and SiC, ten of this method's conduction edges were within about 0.8 eV, as often high as low. MgO's was about 3 eV too low, and that of an oxide of Al and Ti 1.5 eV too high. So a change in the barrier for electrons between insulators was no better than predicting none.", "caveats": ["By our own rule, a cell is partly crystallised if its cations' strongest Bragg peak is over half a perfect crystal's. Glassy ones have 0.15 to 0.4 of it, and some lie between.", "The hybrid's gaps of these glasses can miss those of real films by about 2 eV either way. Silica's is 9.9 eV against a measured 8.9 (Afanas'ev and Stesmans, 2000), and MgO's barriers on GaN are 2.3 eV for holes and 0.1 for electrons, against a measured 1.2 and 2.8 (Supardan and colleagues, 2019)."], "against_photoemission": "This very pair wasn't compared. In the check's Ga₂O₃ on GaN, the insulator's conduction edge over the channel's valence edge is 0.38 eV below one group's measured value, and the barrier for holes is within 0.1 eV of one group's measured value. This design may miss by another amount.", "quench_ps": 13.8, "partly_crystallised": false, "strongest_bragg_peak_of_the_cations": 0.191, "barriers_ev": {"electrons": 0.428, "holes": 1.582}, "r2scan_gap_at_one_k_point_ev": 2.326, "largest_force_left_ev_angstrom": 0.221, "structure_from_learned_potential": {"lattice_angstrom": [[9.567, 5.524, 0.0], [-9.567, 5.524, 0.0], [0.0, 0.0, 46.97]], "sites_fractional": [["Ga", 0.997, 0.499, 0.5968], ["Ga", 0.17, 0.8373, 0.5961], ["Ga", 0.9938, 0.9935, 0.5957], ["Ga", 0.1655, 0.3344, 0.5956], ["Ga", 0.3339, 0.6706, 0.5964], ["Ga", 0.3345, 0.1659, 0.5963], ["Ga", 0.4925, 0.4994, 0.597], ["Ga", 0.6647, 0.8303, 0.5972], ["Ga", 0.5098, 0.0018, 0.5994], ["Ga", 0.6653, 0.3362, 0.596], ["Ga", 0.8315, 0.6608, 0.5961], ["Ga", 0.8378, 0.1694, 0.5988], ["N", 0.1657, 0.6677, 0.5839], ["N", 0.3429, 0.0031, 0.5836], ["N", 0.1637, 0.1628, 0.584], ["N", 0.3307, 0.503, 0.5825], ["N", 0.5017, 0.8343, 0.5834], ["N", 0.4973, 0.3345, 0.5832], ["N", 0.6644, 0.663, 0.5838], ["N", 0.83, 0.9991, 0.5839], ["N", 0.6707, 0.1707, 0.5849], ["N", 0.8306, 0.4981, 0.5821], ["N", 0.9979, 0.8287, 0.583], ["N", 0.9983, 0.3337, 0.5829], ["Ga", 0.1665, 0.6665, 0.5422], ["Ga", 0.3357, 0.0007, 0.5422], ["Ga", 0.1664, 0.1662, 0.5421], ["Ga", 0.3333, 0.5007, 0.5416], ["Ga", 0.5003, 0.8339, 0.5421], ["Ga", 0.4997, 0.3338, 0.5419], ["Ga", 0.6662, 0.666, 0.5422], ["Ga", 0.8325, 0.0002, 0.5422], ["Ga", 0.6672, 0.1668, 0.5428], ["Ga", 0.833, 0.4998, 0.5414], ["Ga", 0.9996, 0.8323, 0.5417], ["Ga", 0.9991, 0.3331, 0.5419], ["N", 0.0, 0.5, 0.5284], ["N", 0.1667, 0.8333, 0.5284], ["N", 0.0, 0.0, 0.5284], ["N", 0.1667, 0.3333, 0.5284], ["N", 0.3333, 0.6667, 0.5284], ["N", 0.3333, 0.1667, 0.5284], ["N", 0.5, 0.5, 0.5284], ["N", 0.6667, 0.8333, 0.5284], ["N", 0.5, 0.0, 0.5284], ["N", 0.6667, 0.3333, 0.5284], ["N", 0.8333, 0.6667, 0.5284], ["N", 0.8333, 0.1667, 0.5284], ["Ga", 0.0, 0.5, 0.4868], ["Ga", 0.1667, 0.8333, 0.4868], ["Ga", 0.0, 0.0, 0.4868], ["Ga", 0.1667, 0.3333, 0.4868], ["Ga", 0.3333, 0.6667, 0.4868], ["Ga", 0.3333, 0.1667, 0.4868], ["Ga", 0.5, 0.5, 0.4868], ["Ga", 0.6667, 0.8333, 0.4868], ["Ga", 0.5, 0.0, 0.4868], ["Ga", 0.6667, 0.3333, 0.4868], ["Ga", 0.8333, 0.6667, 0.4868], ["Ga", 0.8333, 0.1667, 0.4868], ["N", 0.1667, 0.6667, 0.4731], ["N", 0.3333, 1.0, 0.4731], ["N", 0.1667, 0.1667, 0.4731], ["N", 0.3333, 0.5, 0.4731], ["N", 0.5, 0.8333, 0.4731], ["N", 0.5, 0.3333, 0.4731], ["N", 0.6667, 0.6667, 0.4731], ["N", 0.8333, 1.0, 0.4731], ["N", 0.6667, 0.1667, 0.4731], ["N", 0.8333, 0.5, 0.4731], ["N", 0.0, 0.8333, 0.4731], ["N", 1.0, 0.3333, 0.4731], ["Ga", 0.1667, 0.6667, 0.4315], ["Ga", 0.3333, 1.0, 0.4315], ["Ga", 0.1667, 0.1667, 0.4315], ["Ga", 0.3333, 0.5, 0.4315], ["Ga", 0.5, 0.8333, 0.4315], ["Ga", 0.5, 0.3333, 0.4315], ["Ga", 0.6667, 0.6667, 0.4315], ["Ga", 0.8333, 1.0, 0.4315], ["Ga", 0.6667, 0.1667, 0.4315], ["Ga", 0.8333, 0.5, 0.4315], ["Ga", 0.0, 0.8333, 0.4315], ["Ga", 1.0, 0.3333, 0.4315], ["N", 0.0, 0.5, 0.4178], ["N", 0.1667, 0.8333, 0.4178], ["N", 0.0, 0.0, 0.4178], ["N", 0.1667, 0.3333, 0.4178], ["N", 0.3333, 0.6667, 0.4178], ["N", 0.3333, 0.1667, 0.4178], ["N", 0.5, 0.5, 0.4178], ["N", 0.6667, 0.8333, 0.4178], ["N", 0.5, 0.0, 0.4178], ["N", 0.6667, 0.3333, 0.4178], ["N", 0.8333, 0.6667, 0.4178], ["N", 0.8333, 0.1667, 0.4178], ["Ga", 0.0, 0.5, 0.3762], ["Ga", 0.1667, 0.8333, 0.3762], ["Ga", 0.0, 0.0, 0.3762], ["Ga", 0.1667, 0.3333, 0.3762], ["Ga", 0.3333, 0.6667, 0.3762], ["Ga", 0.3333, 0.1667, 0.3762], ["Ga", 0.5, 0.5, 0.3762], ["Ga", 0.6667, 0.8333, 0.3762], ["Ga", 0.5, 0.0, 0.3762], ["Ga", 0.6667, 0.3333, 0.3762], ["Ga", 0.8333, 0.6667, 0.3762], ["Ga", 0.8333, 0.1667, 0.3762], ["N", 0.1667, 0.6667, 0.3625], ["N", 0.3333, 1.0, 0.3625], ["N", 0.1667, 0.1667, 0.3625], ["N", 0.3333, 0.5, 0.3625], ["N", 0.5, 0.8333, 0.3625], ["N", 0.5, 0.3333, 0.3625], ["N", 0.6667, 0.6667, 0.3625], ["N", 0.8333, 1.0, 0.3625], ["N", 0.6667, 0.1667, 0.3625], ["N", 0.8333, 0.5, 0.3625], ["N", 0.0, 0.8333, 0.3625], ["N", 1.0, 0.3333, 0.3625], ["H", 0.3333, 1.0, 0.3408], ["H", 0.1667, 0.1667, 0.3408], ["H", 0.3333, 0.5, 0.3408], ["H", 0.5, 0.8333, 0.3408], ["H", 0.6667, 0.6667, 0.3408], ["H", 0.6667, 0.1667, 0.3408], ["H", 0.8333, 0.5, 0.3408], ["H", 0.0, 0.8333, 0.3408], ["H", 1.0, 0.3333, 0.3408], ["Ga", 0.002, 0.4993, 0.9977], ["Ga", 0.1658, 0.8317, 0.0011], ["Ga", 0.004, 0.9979, 0.9971], ["Ga", 0.1688, 0.3306, 0.9978], ["Ga", 0.3333, 0.6646, 0.9996], ["Ga", 0.3361, 0.1677, 0.9995], ["Ga", 0.5, 0.4944, 0.9987], ["Ga", 0.6597, 0.8259, 0.9981], ["Ga", 0.4981, 0.9977, 0.0008], ["Ga", 0.6702, 0.3332, 0.9997], ["Ga", 0.832, 0.6671, 0.9997], ["Ga", 0.8343, 0.1656, 0.0061], ["N", 0.1671, 0.6654, 0.0137], ["N", 0.3332, 0.0006, 0.0141], ["N", 0.1659, 0.1644, 0.0126], ["N", 0.3337, 0.4962, 0.0128], ["N", 0.4997, 0.8316, 0.0138], ["N", 0.502, 0.3312, 0.0139], ["N", 0.6639, 0.6641, 0.0133], ["N", 0.8327, 0.9949, 0.011], ["N", 0.6667, 0.1634, 0.0143], ["N", 0.8371, 0.5021, 0.0129], ["N", 0.9986, 0.8333, 0.0137], ["N", 0.0024, 0.3309, 0.0136], ["Ga", 0.1669, 0.6664, 0.0549], ["Ga", 0.3331, 0.0004, 0.0553], ["Ga", 0.1666, 0.1665, 0.0543], ["Ga", 0.3338, 0.4994, 0.0545], ["Ga", 0.4998, 0.8326, 0.055], ["Ga", 0.5001, 0.3333, 0.055], ["Ga", 0.666, 0.6658, 0.0547], ["Ga", 0.8334, 0.9972, 0.0548], ["Ga", 0.6653, 0.1665, 0.056], ["Ga", 0.8345, 0.5008, 0.0545], ["Ga", 0.9997, 0.8334, 0.055], ["Ga", 0.0025, 0.3352, 0.0554], ["N", 0.0, 0.5, 0.0689], ["N", 0.1667, 0.8333, 0.0689], ["N", 0.0, 0.0, 0.0689], ["N", 0.1667, 0.3333, 0.0689], ["N", 0.3333, 0.6667, 0.0689], ["N", 0.3333, 0.1667, 0.0689], ["N", 0.5, 0.5, 0.0689], ["N", 0.6667, 0.8333, 0.0689], ["N", 0.5, 0.0, 0.0689], ["N", 0.6667, 0.3333, 0.0689], ["N", 0.8333, 0.6667, 0.0689], ["N", 0.8333, 0.1667, 0.0689], ["Ga", 0.0, 0.5, 0.1106], ["Ga", 0.1667, 0.8333, 0.1106], ["Ga", 0.0, 0.0, 0.1106], ["Ga", 0.1667, 0.3333, 0.1106], ["Ga", 0.3333, 0.6667, 0.1106], ["Ga", 0.3333, 0.1667, 0.1106], ["Ga", 0.5, 0.5, 0.1106], ["Ga", 0.6667, 0.8333, 0.1106], ["Ga", 0.5, 0.0, 0.1106], ["Ga", 0.6667, 0.3333, 0.1106], ["Ga", 0.8333, 0.6667, 0.1106], ["Ga", 0.8333, 0.1667, 0.1106], ["N", 0.1667, 0.6667, 0.1242], ["N", 0.3333, 1.0, 0.1242], ["N", 0.1667, 0.1667, 0.1242], ["N", 0.3333, 0.5, 0.1242], ["N", 0.5, 0.8333, 0.1242], ["N", 0.5, 0.3333, 0.1242], ["N", 0.6667, 0.6667, 0.1242], ["N", 0.8333, 1.0, 0.1242], ["N", 0.6667, 0.1667, 0.1242], ["N", 0.8333, 0.5, 0.1242], ["N", 0.0, 0.8333, 0.1242], ["N", 1.0, 0.3333, 0.1242], ["Ga", 0.1667, 0.6667, 0.1659], ["Ga", 0.3333, 1.0, 0.1659], ["Ga", 0.1667, 0.1667, 0.1659], ["Ga", 0.3333, 0.5, 0.1659], ["Ga", 0.5, 0.8333, 0.1659], ["Ga", 0.5, 0.3333, 0.1659], ["Ga", 0.6667, 0.6667, 0.1659], ["Ga", 0.8333, 1.0, 0.1659], ["Ga", 0.6667, 0.1667, 0.1659], ["Ga", 0.8333, 0.5, 0.1659], ["Ga", 0.0, 0.8333, 0.1659], ["Ga", 1.0, 0.3333, 0.1659], ["N", 0.0, 0.5, 0.1795], ["N", 0.1667, 0.8333, 0.1795], ["N", 0.0, 0.0, 0.1795], ["N", 0.1667, 0.3333, 0.1795], ["N", 0.3333, 0.6667, 0.1795], ["N", 0.3333, 0.1667, 0.1795], ["N", 0.5, 0.5, 0.1795], ["N", 0.6667, 0.8333, 0.1795], ["N", 0.5, 0.0, 0.1795], ["N", 0.6667, 0.3333, 0.1795], ["N", 0.8333, 0.6667, 0.1795], ["N", 0.8333, 0.1667, 0.1795], ["Ga", 0.0, 0.5, 0.2212], ["Ga", 0.1667, 0.8333, 0.2212], ["Ga", 0.0, 0.0, 0.2212], ["Ga", 0.1667, 0.3333, 0.2212], ["Ga", 0.3333, 0.6667, 0.2212], ["Ga", 0.3333, 0.1667, 0.2212], ["Ga", 0.5, 0.5, 0.2212], ["Ga", 0.6667, 0.8333, 0.2212], ["Ga", 0.5, 0.0, 0.2212], ["Ga", 0.6667, 0.3333, 0.2212], ["Ga", 0.8333, 0.6667, 0.2212], ["Ga", 0.8333, 0.1667, 0.2212], ["N", 0.1667, 0.6667, 0.2348], ["N", 0.3333, 1.0, 0.2348], ["N", 0.1667, 0.1667, 0.2348], ["N", 0.3333, 0.5, 0.2348], ["N", 0.5, 0.8333, 0.2348], ["N", 0.5, 0.3333, 0.2348], ["N", 0.6667, 0.6667, 0.2348], ["N", 0.8333, 1.0, 0.2348], ["N", 0.6667, 0.1667, 0.2348], ["N", 0.8333, 0.5, 0.2348], ["N", 0.0, 0.8333, 0.2348], ["N", 1.0, 0.3333, 0.2348], ["H", 0.3333, 1.0, 0.2565], ["H", 0.1667, 0.1667, 0.2565], ["H", 0.3333, 0.5, 0.2565], ["H", 0.5, 0.8333, 0.2565], ["H", 0.6667, 0.6667, 0.2565], ["H", 0.6667, 0.1667, 0.2565], ["H", 0.8333, 0.5, 0.2565], ["H", 0.0, 0.8333, 0.2565], ["H", 1.0, 0.3333, 0.2565], ["O", 0.6263, 0.4853, 0.6761], ["Ga", 0.106, 0.4129, 0.7373], ["O", 0.2342, 0.0317, 0.9154], ["O", 0.3939, 0.3008, 0.6936], ["O", 0.1403, 0.4006, 0.7775], ["O", 0.055, 0.7445, 0.8228], ["Ga", 0.5461, 0.8045, 0.8095], ["Ga", 0.9959, 0.0892, 0.7451], ["O", 0.1184, 0.1684, 0.6744], ["Ga", 0.7125, 0.1134, 0.6649], ["O", 0.5134, 0.7708, 0.7319], ["O", 0.6233, 0.7979, 0.959], ["O", 0.0915, 0.7088, 0.682], ["O", 0.8581, 0.7918, 0.689], ["O", 0.5231, 0.1887, 0.9149], ["O", 0.4164, 0.0115, 0.8651], ["O", 0.8102, 0.6433, 0.6371], ["O", 0.6779, 0.3798, 0.7334], ["O", 0.621, 0.1496, 0.8328], ["O", 0.0586, 0.7742, 0.7371], ["O", 0.6647, 0.7397, 0.7893], ["O", 0.9139, 0.8771, 0.8153], ["O", 0.3361, 0.6543, 0.9606], ["Ga", 0.0216, 0.263, 0.6644], ["O", 0.1596, 0.358, 0.6336], ["O", 0.8672, 0.2332, 0.6901], ["Ga", 0.6436, 0.8544, 0.8889], ["O", 0.9828, 0.1117, 0.7832], ["Ga", 0.5933, 0.2936, 0.8482], ["Ga", 0.676, 0.9253, 0.7229], ["O", 0.2794, 0.7413, 0.8663], ["Si", 0.3047, 0.7098, 0.8985], ["O", 0.1935, 0.552, 0.8222], ["O", 0.9178, 0.2842, 0.8223], ["O", 0.4179, 0.1191, 0.7951], ["O", 0.6676, 0.507, 0.9152], ["O", 0.6102, 0.1816, 0.6877], ["Ga", 0.0244, 0.8242, 0.7018], ["O", 0.2645, 0.2806, 0.8081], ["O", 0.3385, 0.1692, 0.9599], ["Ga", 0.2445, 0.1985, 0.8438], ["Ga", 0.3234, 0.9803, 0.9431], ["O", 0.6623, 0.8017, 0.6365], ["Ga", 0.0021, 0.8281, 0.942], ["O", 0.0247, 0.0032, 0.957], ["O", 0.7161, 0.7528, 0.9067], ["O", 0.8655, 0.5576, 0.7828], ["Ga", 0.5607, 0.4195, 0.7133], ["O", 0.3328, 0.1756, 0.6362], ["Ga", 0.4307, 0.0152, 0.8275], ["O", 0.9521, 0.5031, 0.6336], ["O", 0.1901, 0.8895, 0.6333], ["Ga", 0.4619, 0.3396, 0.6553], ["O", 0.6196, 0.047, 0.7361], ["Ga", 0.5191, 0.8202, 0.6589], ["O", 0.1583, 0.8483, 0.9621], ["Ga", 0.691, 0.3941, 0.7777], ["O", 0.6873, 0.421, 0.82], ["Ga", 0.3024, 0.5141, 0.6537], ["O", 0.6464, 0.361, 0.6353], ["Ga", 0.3622, 0.2433, 0.7819], ["O", 0.5295, 0.4156, 0.7764], ["Si", 0.0768, 0.9004, 0.8155], ["O", 0.4449, 0.634, 0.6815], ["Ga", 0.7492, 0.1644, 0.8068], ["O", 0.1349, 0.1963, 0.9035], ["O", 0.7195, 0.3181, 0.8761], ["O", 0.8314, 0.7082, 0.9613], ["O", 0.3481, 0.6868, 0.6362], ["O", 0.462, 0.726, 0.9034], ["Ga", 0.1367, 0.6509, 0.8436], ["O", 0.4031, 0.6241, 0.7878], ["Ga", 0.9832, 0.1391, 0.8822], ["Ga", 0.2155, 0.192, 0.7096], ["O", 0.8408, 0.4692, 0.6812], ["O", 0.6795, 0.3132, 0.9622], ["O", 0.1285, 0.9483, 0.784], ["Ga", 0.1568, 0.0465, 0.6527], ["Si", 0.7542, 0.4953, 0.6557], ["O", 0.6365, 0.9917, 0.9107], ["Ga", 0.7896, 0.8214, 0.8464], ["O", 0.4727, 0.9737, 0.9622], ["O", 0.9545, 0.5235, 0.8516], ["Ga", 0.2487, 0.8523, 0.6664], ["O", 0.7105, 0.9851, 0.8006], ["Ga", 0.8182, 0.813, 0.6536], ["O", 0.0848, 0.248, 0.7246], ["Ga", 0.8055, 0.6509, 0.8948], ["Ga", 0.5342, 0.5836, 0.7709], ["Ga", 0.4859, 0.0243, 0.7086], ["O", 0.2935, 0.1852, 0.7465], ["O", 0.6058, 0.7887, 0.8461], ["O", 0.1786, 0.3285, 0.958], ["Ga", 0.3699, 0.1067, 0.8891], ["O", 0.7975, 0.6625, 0.8545], ["Si", 0.2318, 0.5642, 0.7893], ["Ga", 0.6738, 0.1643, 0.9008], ["O", 0.8619, 0.1754, 0.6381], ["Ga", 0.7855, 0.324, 0.7104], ["O", 0.4403, 0.4729, 0.6354], ["O", 0.0869, 0.2133, 0.8473], ["O", 0.9785, 0.9605, 0.635], ["Ga", 0.8863, 0.3393, 0.8591], ["O", 0.2019, 0.9762, 0.6848], ["O", 0.565, 0.9935, 0.6367], ["O", 0.1895, 0.5526, 0.9076], ["Ga", 0.01, 0.6122, 0.7564], ["O", 0.0779, 0.0056, 0.7246], ["O", 0.3308, 0.8378, 0.9198], ["Ga", 0.1965, 0.9683, 0.7486], ["O", 0.1786, 0.0086, 0.839], ["O", 0.1339, 0.4562, 0.6779], ["O", 0.9602, 0.4481, 0.7333], ["Ga", 0.8602, 0.5821, 0.826], ["Ga", 0.0754, 0.2641, 0.8088], ["O", 0.4155, 0.2571, 0.8613], ["O", 0.0207, 0.4799, 0.9606], ["O", 0.6768, 0.943, 0.6836], ["Ga", 0.1784, 0.1617, 0.9389], ["Ga", 0.8226, 0.923, 0.7855], ["O", 0.9811, 0.7553, 0.907], ["O", 0.818, 0.9375, 0.7449], ["Ga", 0.5079, 0.0449, 0.7692], ["O", 0.5297, 0.4856, 0.9597], ["O", 0.8368, 0.965, 0.8713], ["O", 0.6856, 0.2222, 0.7761], ["Ga", 0.578, 0.3542, 0.9391], ["O", 0.4446, 0.8993, 0.7999], ["O", 0.5288, 0.5539, 0.7302], ["O", 0.1797, 0.6493, 0.7701], ["Ga", 0.0264, 0.5335, 0.6693], ["Si", 0.435, 0.6238, 0.7162], ["O", 0.3694, 0.9888, 0.7399], ["O", 0.4057, 0.8753, 0.683], ["Ga", 0.1754, 0.495, 0.9444], ["Ga", 0.6573, 0.6553, 0.9415], ["O", 0.8796, 0.2281, 0.888], ["Ga", 0.4821, 0.828, 0.9413], ["O", 0.2823, 0.5293, 0.7275]]}, "structure_after_r2scan": {"lattice_angstrom": [[9.567, 5.524, 0.0], [-9.567, 5.524, 0.0], [0.0, 0.0, 46.97]], "sites_fractional": [["Ga", 0.0011, 0.5032, 0.5973], ["Ga", 0.1714, 0.8389, 0.5975], ["Ga", 0.9971, 0.9976, 0.5969], ["Ga", 0.1668, 0.3385, 0.5966], ["Ga", 0.3366, 0.6745, 0.5968], ["Ga", 0.3353, 0.1681, 0.5978], ["Ga", 0.4934, 0.5011, 0.598], ["Ga", 0.6671, 0.8333, 0.5981], ["Ga", 0.5113, 0.0049, 0.5999], ["Ga", 0.667, 0.3397, 0.5968], ["Ga", 0.8335, 0.664, 0.5971], ["Ga", 0.8392, 0.1722, 0.5994], ["N", 0.169, 0.6714, 0.584], ["N", 0.3437, 0.0059, 0.5844], ["N", 0.1659, 0.1668, 0.5848], ["N", 0.3328, 0.5057, 0.583], ["N", 0.5048, 0.838, 0.5838], ["N", 0.4981, 0.3363, 0.584], ["N", 0.6657, 0.6651, 0.5846], ["N", 0.8326, 0.0019, 0.5845], ["N", 0.6722, 0.174, 0.5853], ["N", 0.833, 0.5014, 0.5829], ["N", 0.9994, 0.8319, 0.5839], ["N", 0.9998, 0.3362, 0.5833], ["Ga", 0.167, 0.6672, 0.5423], ["Ga", 0.3358, 0.0011, 0.5427], ["Ga", 0.1667, 0.1667, 0.5425], ["Ga", 0.3334, 0.501, 0.5419], ["Ga", 0.5008, 0.8343, 0.5423], ["Ga", 0.4996, 0.3339, 0.5423], ["Ga", 0.6663, 0.6663, 0.5426], ["Ga", 0.8329, 0.0005, 0.5426], ["Ga", 0.6674, 0.1674, 0.543], ["Ga", 0.8333, 0.5002, 0.5418], ["Ga", 0.9999, 0.8327, 0.5422], ["Ga", 0.9994, 0.3335, 0.5422], ["N", 0.0, 0.5, 0.5284], ["N", 0.1667, 0.8333, 0.5284], ["N", 0.0, 0.0, 0.5284], ["N", 0.1667, 0.3333, 0.5284], ["N", 0.3333, 0.6667, 0.5284], ["N", 0.3333, 0.1667, 0.5284], ["N", 0.5, 0.5, 0.5284], ["N", 0.6667, 0.8333, 0.5284], ["N", 0.5, 0.0, 0.5284], ["N", 0.6667, 0.3333, 0.5284], ["N", 0.8333, 0.6667, 0.5284], ["N", 0.8333, 0.1667, 0.5284], ["Ga", 0.0, 0.5, 0.4868], ["Ga", 0.1667, 0.8333, 0.4868], ["Ga", 0.0, 0.0, 0.4868], ["Ga", 0.1667, 0.3333, 0.4868], ["Ga", 0.3333, 0.6667, 0.4868], ["Ga", 0.3333, 0.1667, 0.4868], ["Ga", 0.5, 0.5, 0.4868], ["Ga", 0.6667, 0.8333, 0.4868], ["Ga", 0.5, 0.0, 0.4868], ["Ga", 0.6667, 0.3333, 0.4868], ["Ga", 0.8333, 0.6667, 0.4868], ["Ga", 0.8333, 0.1667, 0.4868], ["N", 0.1667, 0.6667, 0.4731], ["N", 0.3333, 1.0, 0.4731], ["N", 0.1667, 0.1667, 0.4731], ["N", 0.3333, 0.5, 0.4731], ["N", 0.5, 0.8333, 0.4731], ["N", 0.5, 0.3333, 0.4731], ["N", 0.6667, 0.6667, 0.4731], ["N", 0.8333, 1.0, 0.4731], ["N", 0.6667, 0.1667, 0.4731], ["N", 0.8333, 0.5, 0.4731], ["N", 0.0, 0.8333, 0.4731], ["N", 1.0, 0.3333, 0.4731], ["Ga", 0.1667, 0.6667, 0.4315], ["Ga", 0.3333, 1.0, 0.4315], ["Ga", 0.1667, 0.1667, 0.4315], ["Ga", 0.3333, 0.5, 0.4315], ["Ga", 0.5, 0.8333, 0.4315], ["Ga", 0.5, 0.3333, 0.4315], ["Ga", 0.6667, 0.6667, 0.4315], ["Ga", 0.8333, 1.0, 0.4315], ["Ga", 0.6667, 0.1667, 0.4315], ["Ga", 0.8333, 0.5, 0.4315], ["Ga", 0.0, 0.8333, 0.4315], ["Ga", 1.0, 0.3333, 0.4315], ["N", 0.0, 0.5, 0.4178], ["N", 0.1667, 0.8333, 0.4178], ["N", 0.0, 0.0, 0.4178], ["N", 0.1667, 0.3333, 0.4178], ["N", 0.3333, 0.6667, 0.4178], ["N", 0.3333, 0.1667, 0.4178], ["N", 0.5, 0.5, 0.4178], ["N", 0.6667, 0.8333, 0.4178], ["N", 0.5, 0.0, 0.4178], ["N", 0.6667, 0.3333, 0.4178], ["N", 0.8333, 0.6667, 0.4178], ["N", 0.8333, 0.1667, 0.4178], ["Ga", 0.0, 0.5, 0.3762], ["Ga", 0.1667, 0.8333, 0.3762], ["Ga", 0.0, 0.0, 0.3762], ["Ga", 0.1667, 0.3333, 0.3762], ["Ga", 0.3333, 0.6667, 0.3762], ["Ga", 0.3333, 0.1667, 0.3762], ["Ga", 0.5, 0.5, 0.3762], ["Ga", 0.6667, 0.8333, 0.3762], ["Ga", 0.5, 0.0, 0.3762], ["Ga", 0.6667, 0.3333, 0.3762], ["Ga", 0.8333, 0.6667, 0.3762], ["Ga", 0.8333, 0.1667, 0.3762], ["N", 0.1667, 0.6667, 0.3625], ["N", 0.3333, 1.0, 0.3625], ["N", 0.1667, 0.1667, 0.3625], ["N", 0.3333, 0.5, 0.3625], ["N", 0.5, 0.8333, 0.3625], ["N", 0.5, 0.3333, 0.3625], ["N", 0.6667, 0.6667, 0.3625], ["N", 0.8333, 1.0, 0.3625], ["N", 0.6667, 0.1667, 0.3625], ["N", 0.8333, 0.5, 0.3625], ["N", 0.0, 0.8333, 0.3625], ["N", 1.0, 0.3333, 0.3625], ["H", 0.3333, 1.0, 0.3408], ["H", 0.1667, 0.1667, 0.3408], ["H", 0.3333, 0.5, 0.3408], ["H", 0.5, 0.8333, 0.3408], ["H", 0.6667, 0.6667, 0.3408], ["H", 0.6667, 0.1667, 0.3408], ["H", 0.8333, 0.5, 0.3408], ["H", 0.0, 0.8333, 0.3408], ["H", 1.0, 0.3333, 0.3408], ["Ga", 0.0006, 0.4982, 0.9981], ["Ga", 0.1639, 0.8301, 0.0012], ["Ga", 0.0041, 0.9969, 0.9975], ["Ga", 0.1665, 0.3278, 0.9989], ["Ga", 0.3308, 0.6612, 0.0008], ["Ga", 0.3382, 0.1719, 0.9976], ["Ga", 0.4993, 0.4954, 0.9994], ["Ga", 0.6597, 0.8251, 0.9989], ["Ga", 0.4948, 0.9946, 0.9994], ["Ga", 0.6671, 0.3314, 0.9983], ["Ga", 0.8301, 0.6659, 0.0001], ["Ga", 0.8334, 0.165, 0.0058], ["N", 0.1657, 0.6647, 0.014], ["N", 0.3325, 0.002, 0.0127], ["N", 0.1672, 0.1628, 0.0125], ["N", 0.3317, 0.4938, 0.0136], ["N", 0.4981, 0.8309, 0.0138], ["N", 0.5016, 0.3311, 0.0138], ["N", 0.6635, 0.6639, 0.0141], ["N", 0.8331, 0.9948, 0.0111], ["N", 0.6642, 0.161, 0.0132], ["N", 0.8341, 0.4992, 0.0124], ["N", 0.9978, 0.832, 0.0139], ["N", 0.0011, 0.3301, 0.014], ["Ga", 0.1665, 0.6663, 0.0551], ["Ga", 0.3332, 0.0012, 0.0546], ["Ga", 0.1673, 0.1663, 0.0543], ["Ga", 0.3336, 0.499, 0.0549], ["Ga", 0.4997, 0.833, 0.0551], ["Ga", 0.4999, 0.333, 0.0548], ["Ga", 0.6659, 0.6657, 0.0551], ["Ga", 0.8336, 0.9974, 0.0549], ["Ga", 0.6647, 0.1662, 0.0554], ["Ga", 0.8336, 0.5001, 0.0543], ["Ga", 0.9995, 0.8331, 0.0551], ["Ga", 0.0022, 0.3349, 0.0556], ["N", 0.0, 0.5, 0.0689], ["N", 0.1667, 0.8333, 0.0689], ["N", 0.0, 0.0, 0.0689], ["N", 0.1667, 0.3333, 0.0689], ["N", 0.3333, 0.6667, 0.0689], ["N", 0.3333, 0.1667, 0.0689], ["N", 0.5, 0.5, 0.0689], ["N", 0.6667, 0.8333, 0.0689], ["N", 0.5, 0.0, 0.0689], ["N", 0.6667, 0.3333, 0.0689], ["N", 0.8333, 0.6667, 0.0689], ["N", 0.8333, 0.1667, 0.0689], ["Ga", 0.0, 0.5, 0.1106], ["Ga", 0.1667, 0.8333, 0.1106], ["Ga", 0.0, 0.0, 0.1106], ["Ga", 0.1667, 0.3333, 0.1106], ["Ga", 0.3333, 0.6667, 0.1106], ["Ga", 0.3333, 0.1667, 0.1106], ["Ga", 0.5, 0.5, 0.1106], ["Ga", 0.6667, 0.8333, 0.1106], ["Ga", 0.5, 0.0, 0.1106], ["Ga", 0.6667, 0.3333, 0.1106], ["Ga", 0.8333, 0.6667, 0.1106], ["Ga", 0.8333, 0.1667, 0.1106], ["N", 0.1667, 0.6667, 0.1242], ["N", 0.3333, 1.0, 0.1242], ["N", 0.1667, 0.1667, 0.1242], ["N", 0.3333, 0.5, 0.1242], ["N", 0.5, 0.8333, 0.1242], ["N", 0.5, 0.3333, 0.1242], ["N", 0.6667, 0.6667, 0.1242], ["N", 0.8333, 1.0, 0.1242], ["N", 0.6667, 0.1667, 0.1242], ["N", 0.8333, 0.5, 0.1242], ["N", 0.0, 0.8333, 0.1242], ["N", 1.0, 0.3333, 0.1242], ["Ga", 0.1667, 0.6667, 0.1659], ["Ga", 0.3333, 1.0, 0.1659], ["Ga", 0.1667, 0.1667, 0.1659], ["Ga", 0.3333, 0.5, 0.1659], ["Ga", 0.5, 0.8333, 0.1659], ["Ga", 0.5, 0.3333, 0.1659], ["Ga", 0.6667, 0.6667, 0.1659], ["Ga", 0.8333, 1.0, 0.1659], ["Ga", 0.6667, 0.1667, 0.1659], ["Ga", 0.8333, 0.5, 0.1659], ["Ga", 0.0, 0.8333, 0.1659], ["Ga", 1.0, 0.3333, 0.1659], ["N", 0.0, 0.5, 0.1795], ["N", 0.1667, 0.8333, 0.1795], ["N", 0.0, 0.0, 0.1795], ["N", 0.1667, 0.3333, 0.1795], ["N", 0.3333, 0.6667, 0.1795], ["N", 0.3333, 0.1667, 0.1795], ["N", 0.5, 0.5, 0.1795], ["N", 0.6667, 0.8333, 0.1795], ["N", 0.5, 0.0, 0.1795], ["N", 0.6667, 0.3333, 0.1795], ["N", 0.8333, 0.6667, 0.1795], ["N", 0.8333, 0.1667, 0.1795], ["Ga", 0.0, 0.5, 0.2212], ["Ga", 0.1667, 0.8333, 0.2212], ["Ga", 0.0, 0.0, 0.2212], ["Ga", 0.1667, 0.3333, 0.2212], ["Ga", 0.3333, 0.6667, 0.2212], ["Ga", 0.3333, 0.1667, 0.2212], ["Ga", 0.5, 0.5, 0.2212], ["Ga", 0.6667, 0.8333, 0.2212], ["Ga", 0.5, 0.0, 0.2212], ["Ga", 0.6667, 0.3333, 0.2212], ["Ga", 0.8333, 0.6667, 0.2212], ["Ga", 0.8333, 0.1667, 0.2212], ["N", 0.1667, 0.6667, 0.2348], ["N", 0.3333, 1.0, 0.2348], ["N", 0.1667, 0.1667, 0.2348], ["N", 0.3333, 0.5, 0.2348], ["N", 0.5, 0.8333, 0.2348], ["N", 0.5, 0.3333, 0.2348], ["N", 0.6667, 0.6667, 0.2348], ["N", 0.8333, 1.0, 0.2348], ["N", 0.6667, 0.1667, 0.2348], ["N", 0.8333, 0.5, 0.2348], ["N", 0.0, 0.8333, 0.2348], ["N", 1.0, 0.3333, 0.2348], ["H", 0.3333, 1.0, 0.2565], ["H", 0.1667, 0.1667, 0.2565], ["H", 0.3333, 0.5, 0.2565], ["H", 0.5, 0.8333, 0.2565], ["H", 0.6667, 0.6667, 0.2565], ["H", 0.6667, 0.1667, 0.2565], ["H", 0.8333, 0.5, 0.2565], ["H", 0.0, 0.8333, 0.2565], ["H", 1.0, 0.3333, 0.2565], ["O", 0.627, 0.4921, 0.678], ["Ga", 0.1214, 0.4481, 0.7389], ["O", 0.2353, 0.0113, 0.9156], ["O", 0.3959, 0.312, 0.6962], ["O", 0.1378, 0.4219, 0.7829], ["O", 0.0532, 0.7769, 0.8284], ["Ga", 0.5464, 0.818, 0.8123], ["Ga", 0.992, 0.1103, 0.7475], ["O", 0.1224, 0.1896, 0.6775], ["Ga", 0.7137, 0.1234, 0.6657], ["O", 0.5087, 0.7758, 0.7333], ["O", 0.6229, 0.7953, 0.9601], ["O", 0.0946, 0.7198, 0.6866], ["O", 0.8635, 0.8083, 0.6908], ["O", 0.5192, 0.1759, 0.9087], ["O", 0.3167, 0.9407, 0.8564], ["O", 0.8137, 0.6523, 0.6385], ["O", 0.679, 0.3837, 0.7358], ["O", 0.5983, 0.143, 0.8413], ["O", 0.0593, 0.7977, 0.7411], ["O", 0.6609, 0.7629, 0.7901], ["O", 0.9048, 0.8845, 0.8148], ["O", 0.328, 0.642, 0.962], ["Ga", 0.0228, 0.2786, 0.6654], ["O", 0.1611, 0.3686, 0.6347], ["O", 0.8681, 0.244, 0.6906], ["Ga", 0.6512, 0.8562, 0.8899], ["O", 0.9843, 0.1294, 0.7863], ["Ga", 0.6047, 0.3128, 0.8526], ["Ga", 0.67, 0.9343, 0.7241], ["O", 0.3035, 0.6939, 0.865], ["Si", 0.3143, 0.6734, 0.8981], ["O", 0.1944, 0.6505, 0.814], ["O", 0.9149, 0.3015, 0.8272], ["O", 0.4282, 0.1437, 0.796], ["O", 0.6469, 0.498, 0.9152], ["O", 0.6123, 0.1942, 0.6884], ["Ga", 0.0293, 0.8438, 0.7048], ["O", 0.2711, 0.3021, 0.8115], ["O", 0.3495, 0.2014, 0.9575], ["Ga", 0.247, 0.2251, 0.8476], ["Ga", 0.3026, 0.9289, 0.9394], ["O", 0.6679, 0.8124, 0.6378], ["Ga", 0.994, 0.8227, 0.9418], ["O", 0.0318, 0.0018, 0.9575], ["O", 0.7309, 0.7612, 0.9085], ["O", 0.8813, 0.569, 0.785], ["Ga", 0.5653, 0.4277, 0.7156], ["O", 0.3321, 0.1835, 0.638], ["Ga", 0.4215, 0.0254, 0.8254], ["O", 0.97, 0.5197, 0.6343], ["O", 0.1895, 0.8895, 0.6345], ["Ga", 0.4617, 0.347, 0.6575], ["O", 0.6174, 0.06, 0.7368], ["Ga", 0.521, 0.831, 0.6598], ["O", 0.1466, 0.8303, 0.9621], ["Ga", 0.702, 0.4084, 0.7808], ["O", 0.7077, 0.4277, 0.8231], ["Ga", 0.3057, 0.5241, 0.6547], ["O", 0.6496, 0.3717, 0.6361], ["Ga", 0.3708, 0.2699, 0.7851], ["O", 0.5436, 0.4392, 0.7802], ["Si", 0.0714, 0.927, 0.8187], ["O", 0.4499, 0.6451, 0.6826], ["Ga", 0.7404, 0.177, 0.8149], ["O", 0.1407, 0.1864, 0.9027], ["O", 0.7431, 0.3457, 0.8783], ["O", 0.8271, 0.7069, 0.9619], ["O", 0.3546, 0.695, 0.6367], ["O", 0.4745, 0.7092, 0.9074], ["Ga", 0.1744, 0.7226, 0.8475], ["O", 0.4023, 0.634, 0.7906], ["Ga", 0.9878, 0.1483, 0.8821], ["Ga", 0.2179, 0.2272, 0.7137], ["O", 0.8441, 0.48, 0.6814], ["O", 0.6556, 0.2991, 0.9608], ["O", 0.1493, 0.9781, 0.789], ["Ga", 0.1576, 0.0669, 0.6559], ["Si", 0.7525, 0.5043, 0.6571], ["O", 0.6306, 0.9923, 0.9075], ["Ga", 0.7905, 0.8251, 0.8471], ["O", 0.4568, 0.9513, 0.9608], ["O", 0.9919, 0.5603, 0.8555], ["Ga", 0.2457, 0.8617, 0.6684], ["O", 0.7165, 0.0027, 0.8094], ["Ga", 0.8237, 0.824, 0.655], ["O", 0.0795, 0.2704, 0.7282], ["Ga", 0.7978, 0.6406, 0.8953], ["Ga", 0.5388, 0.6017, 0.7723], ["Ga", 0.4826, 0.04, 0.7093], ["O", 0.2967, 0.2139, 0.75], ["O", 0.6052, 0.789, 0.8488], ["O", 0.1647, 0.3174, 0.9592], ["Ga", 0.3564, 0.0741, 0.8858], ["O", 0.7941, 0.6634, 0.8555], ["Si", 0.2365, 0.5923, 0.7882], ["Ga", 0.6862, 0.1735, 0.8995], ["O", 0.8629, 0.184, 0.6388], ["Ga", 0.7901, 0.3372, 0.711], ["O", 0.4424, 0.4793, 0.6368], ["O", 0.1009, 0.2619, 0.8511], ["O", 0.9844, 0.9738, 0.6367], ["Ga", 0.9189, 0.3767, 0.8643], ["O", 0.1994, 0.9867, 0.6863], ["O", 0.5664, 0.0014, 0.6377], ["O", 0.1967, 0.5194, 0.908], ["Ga", 0.0133, 0.6262, 0.7557], ["O", 0.0815, 0.0308, 0.7276], ["O", 0.3177, 0.7996, 0.9173], ["Ga", 0.2008, 0.9984, 0.7519], ["O", 0.1387, 0.0357, 0.8442], ["O", 0.1398, 0.4719, 0.6795], ["O", 0.9593, 0.461, 0.7331], ["Ga", 0.882, 0.5957, 0.8289], ["Ga", 0.0748, 0.2828, 0.8114], ["O", 0.4127, 0.2381, 0.8612], ["O", 0.0149, 0.4759, 0.961], ["O", 0.676, 0.9529, 0.6849], ["Ga", 0.1793, 0.1642, 0.9391], ["Ga", 0.8182, 0.9467, 0.7881], ["O", 0.974, 0.7354, 0.9086], ["O", 0.8132, 0.9616, 0.7476], ["Ga", 0.5166, 0.0667, 0.7695], ["O", 0.5259, 0.4895, 0.961], ["O", 0.8444, 0.9726, 0.8719], ["O", 0.69, 0.2316, 0.7816], ["Ga", 0.5463, 0.3373, 0.9387], ["O", 0.4562, 0.9197, 0.7987], ["O", 0.5556, 0.5779, 0.7314], ["O", 0.1896, 0.6381, 0.7584], ["Ga", 0.0327, 0.5509, 0.6705], ["Si", 0.4468, 0.6296, 0.7171], ["O", 0.3715, 0.0156, 0.7413], ["O", 0.4059, 0.8883, 0.6844], ["Ga", 0.1668, 0.482, 0.9455], ["Ga", 0.6533, 0.6509, 0.9415], ["O", 0.8898, 0.2414, 0.891], ["Ga", 0.4745, 0.805, 0.9426], ["O", 0.3021, 0.5059, 0.7284]]}, "definitions": "The barrier for holes is the channel's valence edge less the insulator's, and that for electrons is the insulator's conduction edge less the channel's. By our own rule, the glass's valence edge passes over one filled level for every 20 anions, which in oxides usually puts it 0.2 to 0.7 eV under the highest, and with nitrogen can put it further. Its conduction edge passes over up to as many empty levels that are spread over fewer than ten atoms.", "run_times": ["r²SCAN and HSE06 on the channel's crystal (4 atoms): 11 s on 16 vCPUs (Intel Xeon).", "melt, quench and vibrations of the glass with PET-MAD, 6 runs (125 atoms): 2,671 to 3,158 s each on 4 vCPUs (AMD EPYC).", "r²SCAN relaxation of the glass in the DFT code, 6 runs (125 atoms): 157 to 601 s each on 16 vCPUs (AMD EPYC, Intel Xeon).", "levels of the glass in the DFT code, once with HSE06 and twice with dielectric-dependent PBE0, 6 runs (125 atoms): 372 to 672 s each on 16 vCPUs (AMD EPYC).", "melt and quench of the insulator on the channel with PET-MAD, 10 runs (307 atoms): 683 to 2,522 s each on 16 vCPUs (AMD EPYC, Intel Xeon).", "r²SCAN relaxation of the stack in the DFT code, 10 runs (397 atoms): 315 to 1,356 s each on 16 vCPUs (AMD EPYC, Intel Xeon)."]}